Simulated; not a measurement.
{"formula": "Ag4PbP10", "space_group": "R3m", "property": "effective masses", "method": {"name": "r²SCAN without spin–orbit coupling or phonons, as the bare bands' conductivity masses, averaged over each edge's carriers at 300 K", "program": "The DFT code and BoltzTraP2 26.3.1"}, "notes": ["A carrier's mass is the harmonic mean over directions.", "The distance to the next band is the least at one k-point, among the states within 0.1 eV of the edge.", "Spin–orbit coupling on its heavy atoms can change the masses markedly.", "Coordinates of k are in the reciprocal axes of the conventional cell."], "caution": "Some of these results are doubtful; see the notes after them.", "structure": {"cell": {"a": 7.629, "c": 18.952}, "sites": [["Ag", "3a", 0, 0, 0], ["Ag", "9b", 0.1618, 0.8382, 0.2113], ["Pb", "3a", 0, 0, 0.4273], ["P", "3a", 0, 0, 0.8679], ["P", "9b", 0.1548, 0.8452, 0.8287], ["P", "9b", 0.1568, 0.8432, 0.7134], ["P", "9b", 0.1779, 0.8221, 0.34]], "relaxed_in": "r²SCAN", "starting_structure": "a calculated one, made by putting other elements into a structure from the Materials Project or the Crystallography Open Database and relaxing it with the learned potential PET-OMat"}, "values": {"electron_mass_mₑ": 0.25, "electron_masses_by_direction_mₑ": {"in the ab plane": 0.21, "along c": 0.39}, "electron_density_of_states_mass_mₑ": 0.25, "effective_density_of_conduction_states_at_300_K_per_cm3": 3.1e+18, "conduction_bottom_at": "zone-boundary point k = (0, 0, 1.5)", "distance_to_the_next_conduction_band_eV": 0.92, "hole_mass_mₑ": 0.44, "hole_masses_by_direction_mₑ": {"in the ab plane": 0.37, "along c": 0.67}, "hole_density_of_states_mass_mₑ": 0.41, "effective_density_of_valence_states_at_300_K_per_cm3": 6.7e+18, "valence_top_at": "Γ", "distance_to_the_next_valence_band_eV": 0.23}, "ground_state": {"method": "r²SCAN", "program": "dft", "energy_above_hull_meV_per_atom": 0, "magnetic_order": "none"}, "notes_on_the_results": {"notes": ["The gap of these bands, 0.42 eV, is well under HSE06's with spin–orbit coupling, 0.70, so a light band's mass is probably too light.", "The remaining notes are on the crystal's structure and ground state.", "In r²SCAN, a gap as narrow as this crystal's is often half the real one, or less."], "on_the_method": {"known_error": "These bands' gap is far from HSE06's, which our tests don't cover, and a light band's mass can then be off by a factor of two or more."}}, "run_times": {"this_property": ["r²SCAN single point with band energies (15 atoms, 4×4×4 k-mesh, bands at 32 k-points): 45 s on 4 vCPUs (Intel Xeon).", "r²SCAN single point with band energies, 5 runs (15 atoms, 4×4×4 k-mesh): from 11 s (bands at 192 k-points) to 24 s (bands at 320 k-points) on 16 vCPUs (AMD EPYC), summing to 81 s.", "BoltzTraP2, band interpolation and Boltzmann transport (15 atoms, 5 bands, 410 irreducible k-points): 11 s on 4 vCPUs (AMD EPYC).", "Together these used 25 vCPU-minutes."]}}